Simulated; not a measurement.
{"formula": "Ba(BF4)(PF6)", "space_group": "P-62m", "property": "surface energy and band edges", "of": {"face": "(1 1 -2 0)", "terminations": ["2 F, with BF2 at 0.75 Å and 2 F at 1.61 Å beneath it as cut", "4 F, with 2 F at 0.19 Å, FP2 at 0.99 Å and 2 F at 1.80 Å beneath it as cut"]}, "method": {"name": "r²SCAN on a slab, with HSE06 for the band edges that are marked so", "program": "dft", "known_error": "In our tests on ten faces, ionisation energies were on average 0.4 eV off in HSE06 and 0.8 in r²SCAN, and up to 1.1 and 1.7 too low (MgO), and seven faces' affinities 0.3 and 0.4 eV off on average, and up to 0.9 and 1.2; the surface energy is untested."}, "notes": ["The band edges are the crystal's own, and leave out the face's states in the gap, which either side may hold.", "The cut isn't flat, but goes round some atoms.", "The cut breaks 8.1 Ba–F (2.59 to 2.94 Å) bonds per nm², for the two new faces together.", "The slab's two sides differ, so its energy and stress are their means, and any pair of numbers is in the order of the terminations.", "The slab is bare and stoichiometric. A learned potential (PET-OMat) chose its cut and starting positions, from which r²SCAN relaxed it, with its middle held. A reconstruction may have been missed.", "The remaining notes are on the crystal's structure and ground state.", "The gap of a halide in r²SCAN is typically 25 to 35% too narrow, by our tests."], "caution": "Some of these results are doubtful; see the notes after them.", "structure": {"cell": {"a": 10.407, "c": 6.171}, "sites": [["Ba", "1a", 0, 0, 0], ["Ba", "2d", "1/3", "2/3", 0.5], ["B", "3g", 0.2486, 0, 0.5], ["P", "3f", 0.5623, 0, 0], ["F", "3f", 0.4098, 0, 0], ["F", "3f", 0.7174, 0, 0], ["F", "6i", 0.1717, 0, 0.3148], ["F", "6k", 0.1264, 0.39, 0.5], ["F", "12l", 0.1276, 0.6276, 0.1861]], "relaxed_in": "r²SCAN", "starting_structure": "a calculated one from the Materials Project", "slab": {"atoms": 117, "thickness_A": 15.6, "surface_cell": {"a": 6.17, "b": 18.03, "gamma": 90.0}}}, "values": {"mean_surface_energy_J_per_m2": 0.28, "ionisation_energy_eV": [11.27, 10.8], "electron_affinity_eV": [2.68, 2.21], "ionisation_energy_hse06_eV": [12.48, 12.0], "electron_affinity_hse06_eV": [2.46, 1.98], "filled_surface_states_above_valence_top_eV": 1.79, "mean_tensile_surface_stress_averaged_over_directions_N_per_m": 0.4, "outer_atoms_move_out_from_slab_middle_A": [{"F": -0.1}, {"F": -0.56}]}, "ground_state": {"method": "r²SCAN", "program": "dft", "energy_above_hull_meV_per_atom": 0, "magnetic_order": "none"}, "notes_on_the_results": {"notes": ["The gap is wider than any in our tests, so the band edges may be off by more than in those."]}, "run_times": {"this_property": ["The learned potential PET-OMat, first guess at the structure, which DFT may not use (39 atoms): 18 s on 4 vCPUs (Intel Xeon).", "The learned potential PET-OMat, screening and relaxations of candidate slabs, 5 runs: from 4.3 min (at most 128 atoms, 1 face) to 16 min (at most 200 atoms, 4 faces) on 16 vCPUs (AMD EPYC), summing to 45 min.", "r²SCAN single point, 10 runs: from 40 s (39 atoms, 396 k-points) to 2.0 min (117 atoms, 36 k-points, cell with vacuum) on 16 vCPUs (AMD EPYC), summing to 11 min.", "r²SCAN single point, 5 runs: from 26 s (39 atoms, 16 k-points) to 77 s (39 atoms, 40 k-points) on 4 vCPUs (AMD EPYC), summing to 4.1 min.", "r²SCAN relaxation in a fixed cell, 4 runs (cell with vacuum): from 58 s (78 atoms, 6 k-points, 10 steps) to 2.9 min (117 atoms, 6 k-points, 14 steps) on 16 vCPUs (AMD EPYC), summing to 7.1 min.", "r²SCAN single point with band energies, 2 runs (117 atoms, 8 k-points, cell with vacuum): 2.3 min (bands at 10 k-points) and 2.4 min (bands at 14 k-points) on 16 vCPUs (AMD EPYC).", "r²SCAN single point with band energies, 2 runs (39 atoms, bands at 1 k-point): 21 s (12 k-points) and 26 s (16 k-points) on 4 vCPUs (AMD EPYC).", "HSE06 single point with band energies (39 atoms, 12 k-points, bands at 3 k-points): 68 s on 16 vCPUs (AMD EPYC).", "HSE06 single point (78 atoms, 2 k-points, cell with vacuum): 68 s on 16 vCPUs (AMD EPYC).", "Together these used 19 vCPU-hours.", "These runs were for 4 cuts of its faces together."]}}